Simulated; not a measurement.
{"formula": "Zr3Ni4Ge2Si2", "space_group": "Immm", "property": "orbital make-up of the electronic states", "method": {"name": "r²SCAN, with Löwdin's projections of the states", "program": "our DFT code", "known_error": "In our tests on 61 crystals, our DFT code and VASP agreed within 0.05 eV on a centre and 1 point on a share nine times in ten, but another choice of orbitals often changes a share by 10 to 60% of itself, and typically moves a centre by 0.1 eV, or by 0.3 for an early metal's d and 0.7 for a metal's p."}, "notes": ["Our DFT code projects the states on free atoms' orbitals, made orthogonal by Löwdin's method, and our own script averages over energy, so counts and shares are approximate.", "A shell's centre is the mean energy of the middle 80% of its filled states, over all its element's atoms, and its marks are the means around their 10% and 90% points. Its count includes its share of the bonds, so a formally empty shell has one too.", "Energies are from the Fermi level, and states are counted down to −12 eV, or −17 for Zr 4d, Ge 4s, Ge 4p and Si 3p. A shell may have gaps between its marks, so its centre is a mean and needn't be a level. Weight in a distant band can pull a mark far out, and the centre too.", "Densities of states are of both spins, and are converged to about 5%, except beside narrow peaks and in dips. Those at the Fermi level are averaged over about 0.1 eV, so beside a steep edge they take in its tail.", "The rest of the states lies in shells that aren't named, such as most elements' outer s, or in no orbital, as between the atoms. Most metals' empty p shells aren't projected on, so their neighbours' counts and shares take in part of that weight."], "caution": "Some of these results are doubtful; see the notes after them.", "structure": {"cell": {"a": 3.874, "b": 6.43, "c": 12.827}, "sites": [["Zr", "2a", 0, 0, 0], ["Zr", "4j", 0.5, 0, 0.3712], ["Ni", "8l", 0, 0.3017, 0.3187], ["Ge", "4h", 0, 0.2, 0.5], ["Si", "4i", 0, 0, 0.2134]], "relaxed_in": "r²SCAN", "starting_structure": "a calculated one from the Open Quantum Materials Database"}, "values": {"filled_shells": {"Zr 4d": {"electrons_per_atom": 3.2, "centre_eV": -2.95, "lower_mark_eV": -7.3, "upper_mark_eV": -0.8}, "Ni 3d": {"electrons_per_atom": 8.9, "centre_eV": -2.55, "lower_mark_eV": -4.2, "upper_mark_eV": -1.2}, "Ge 4s": {"electrons_per_atom": 1.3, "centre_eV": -9.6, "lower_mark_eV": -11.3, "upper_mark_eV": -5.9}, "Ge 4p": {"electrons_per_atom": 3.1, "centre_eV": -3.66, "lower_mark_eV": -6.5, "upper_mark_eV": -1.4}, "Si 3p": {"electrons_per_atom": 3.2, "centre_eV": -4.15, "lower_mark_eV": -6.2, "upper_mark_eV": -1.3}}, "states_at_the_fermi_level_per_eV_per_atom": 0.19, "mean_states_per_eV_per_atom_in_ranges_from_the_fermi_level": {"−1.5 to 0 eV": 0.54, "−0.3 to 0 eV": 0.11, "0 to 0.3 eV": 0.54, "0 to 1.5 eV": 0.49}, "shares_at_the_fermi_level_percent": {"Ni 3d": 47, "Zr 4d": 29, "Si 3p": 15, "Ge 4p": 4, "the rest": 5}, "states_at_the_fermi_level_per_eV_per_atom_of_its_element": {"Zr 4d": 0.2, "Ni 3d": 0.24, "Ge 4s": 0.004, "Ge 4p": 0.041, "Si 3p": 0.16}}, "ground_state": {"method": "r²SCAN", "program": "our DFT code", "energy_above_hull_meV_per_atom": 0, "magnetic_order": "none"}, "notes_on_the_results": {"notes": ["Averaged over about 0.1 eV, the curve that gives the ranges' means has 0.323 at its own Fermi level, so the figures at the Fermi level depend much on how the states are smeared and sampled.", "Within 1.5 eV of the Fermi level the density of states, per eV and atom and averaged over about 0.1 eV, is highest (1.03) at the lower end of that range. Within 1.5 eV of the Fermi level it is lowest (0.12) at −0.10 eV."]}, "run_times": {"this_property": ["Our DFT code, r²SCAN single point with density of states (11 atoms, 10×10×10 k-mesh, 18×18×18 k-mesh for the density of states): 81 s on 16 vCPUs (AMD EPYC)."]}}